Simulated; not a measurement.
{"formula": "CaMgPdGa2", "space_group": "Imm2", "property": "electric field gradients and quadrupole couplings", "method": {"name": "r²SCAN", "program": "our DFT code", "known_error": "In our tests on 74 crystals, 83 quadrupole couplings of various elements lay typically 10% from the measured ones, and within 25% four times in five, though small ones can be far off."}, "notes": ["The gradients are for atoms at rest. Vzz is the tensor's principal value of largest size. A coupling is the size of eQVzz/h, for the isotope's tabulated quadrupole moment Q (Stone, IAEA, INDC(NDS)-0833, 2021). A site's number counts its element's sites in the structure's order.", "The gradient at Pd is what is left of large parts that cancel. In our repeats of gradients over 0.3 × 10²¹ V/m² that passed our other checks, our DFT code's and VASP's sizes differed by over a quarter at 3 of 36 sites of Pd and 12 of 55 of Pt."], "caution": "Some of these results are doubtful; see the notes after them.", "values": {"sites": {"Ca": {"Vzz_1e21_V_per_m2": 2.14, "asymmetry": 0.24, "isotope": "43Ca", "quadrupole_coupling_size_MHz": 2.11, "highest_NQR_line_MHz": 0.449}, "Mg": {"Vzz_1e21_V_per_m2": -0.36, "asymmetry": 0.81, "isotope": "25Mg", "quadrupole_coupling_size_MHz": 1.75, "highest_NQR_line_MHz": 0.477}, "Pd": {"Vzz_1e21_V_per_m2": 7.68, "asymmetry": 0.14, "isotope": "105Pd", "quadrupole_coupling_size_MHz": 123, "highest_NQR_line_MHz": 36.6}, "Ga1": {"Vzz_1e21_V_per_m2": -2.57, "asymmetry": 0.45, "Vzz_axis": "along c (towards a neighbouring Pd)", "isotope": "69Ga", "quadrupole_coupling_size_MHz": 10.6, "highest_NQR_line_MHz": 5.49}, "Ga2": {"Vzz_1e21_V_per_m2": -1.22, "asymmetry": 0.26, "Vzz_axis": "along b", "isotope": "69Ga", "quadrupole_coupling_size_MHz": 5.05, "highest_NQR_line_MHz": 2.56}}}, "structure": {"cell": {"a": 4.173, "b": 4.278, "c": 11.316}, "sites": [["Ca", "2a", 0, 0, 0], ["Mg", "2b", 0, 0.5, 0.2472], ["Pd", "2a", 0, 0, 0.6113], ["Ga", "2a", 0, 0, 0.3934], ["Ga", "2b", 0, 0.5, 0.7453]], "relaxed_in": "r²SCAN", "starting_structure": "a calculated one from the Alexandria database"}, "ground_state": {"method": "r²SCAN", "program": "our DFT code", "energy_above_hull_meV_per_atom": 81, "magnetic_order": "none"}, "notes_on_the_results": {"notes": ["At Ga2, a coarser mesh of k-points changes the gradient by 8%.", "By Löwdin's projections, Ga1's p orbital along the axis of Vzz holds 0.88 electrons, and the two across it 0.89 each on average; Ga2's p orbital along the axis of Vzz holds 0.93 electrons, and the two across it 0.83 each on average. These counts move charge from anions to cations, so they compare only between sites with like neighbours, and to about 0.03 electron. In our tests an imbalance of under 0.2 electron followed the gradient poorly.", "At Ca, Mg and Pd, a coarser mesh of k-points may change the gradient by up to a quarter, or by 0.04 × 10²¹ V/m² where it is small.", "Where the asymmetry is near 1, Vzz's sign and axis say little."]}, "run_times": {"this_property": ["Our DFT code, r²SCAN single point with electric field gradients (5 atoms, 3,840 k-points): 27 s on 16 vCPUs (AMD EPYC).", "Our DFT code, r²SCAN single point with electric field gradients (5 atoms, 1,920 k-points): 46 s on 4 vCPUs (AMD EPYC).", "Our DFT code, r²SCAN single point (5 atoms, 864 k-points): 32 s on 4 vCPUs (AMD EPYC).", "Together these used 12 vCPU-minutes."]}}